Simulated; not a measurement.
{"formula": "La2Ru5Ga9", "space_group": "I4/mmm", "property": "electric field gradients and quadrupole couplings", "method": {"name": "r²SCAN", "program": "dft", "known_error": "In our tests on 74 crystals, 83 quadrupole couplings of various elements lay typically 10% from the measured ones, and within 25% four times in five, though small ones can be far off."}, "notes": ["The gradients are for atoms at rest. Vzz is the tensor's principal value of largest size. A coupling is the size of eQVzz/h, for the isotope's tabulated quadrupole moment Q (Stone, IAEA, INDC(NDS)-0833, 2021). A site's number counts its element's sites in the structure's order."], "caution": "Some of these results are doubtful; see the notes after them.", "values": {"sites": {"La": {"Vzz_1e21_V_per_m2": 16.5, "asymmetry": 0.9, "isotope": "139La", "quadrupole_coupling_size_MHz": 82.0, "highest_NQR_line_MHz": 16.1}, "Ru1": {"Vzz_1e21_V_per_m2": 0.37, "asymmetry": 0.0, "isotope": "101Ru", "quadrupole_coupling_size_MHz": 4.17, "highest_NQR_line_MHz": 1.25}, "Ru2": {"Vzz_1e21_V_per_m2": -7.9, "asymmetry": 0.0, "isotope": "101Ru", "quadrupole_coupling_size_MHz": 87.9, "highest_NQR_line_MHz": 26.4}, "Ru3": {"Vzz_1e21_V_per_m2": -4.3, "asymmetry": 0.0, "isotope": "101Ru", "quadrupole_coupling_size_MHz": 47.8, "highest_NQR_line_MHz": 14.3}, "Ga1": {"Vzz_1e21_V_per_m2": -18.0, "asymmetry": 0.0, "Vzz_axis": "along c (towards a neighbouring Ru)", "isotope": "69Ga", "quadrupole_coupling_size_MHz": 74.5, "highest_NQR_line_MHz": 37.3}, "Ga2": {"Vzz_1e21_V_per_m2": 5.64, "asymmetry": 0.12, "Vzz_axis": "at 58° to its shortest bond (to Ga)", "isotope": "69Ga", "quadrupole_coupling_size_MHz": 23.3, "highest_NQR_line_MHz": 11.7}}}, "structure": {"cell": {"a": 6.212, "c": 13.764}, "sites": [["La", "4c", 0, 0.5, 0], ["Ru", "2a", 0, 0, 0], ["Ru", "4d", 0, 0.5, 0.25], ["Ru", "4e", 0, 0, 0.3243], ["Ga", "2b", 0, 0, 0.5], ["Ga", "16m", 0.2073, 0.2073, 0.1542]], "relaxed_in": "r²SCAN", "starting_structure": "a calculated one, made by putting other elements into a structure from the Materials Project or the Crystallography Open Database and relaxing it with the learned potential PET-OMat"}, "ground_state": {"method": "r²SCAN", "program": "dft", "energy_above_hull_meV_per_atom": 3, "magnetic_order": "none"}, "notes_on_the_results": {"notes": ["By Löwdin's projections, Ga1's p orbital along the axis of Vzz holds 0.79 electrons, and the two across it 0.53 each on average; Ga2's p orbital along the axis of Vzz holds 0.68 electrons, and the two across it 0.75 each on average. These counts move charge from anions to cations, so they compare only between sites with like neighbours, and to about 0.03 electron. In our tests such counts followed large changes of a gradient, but not always those of about 10%.", "At La, Ru1, Ru2 and Ru3, a coarser mesh of k-points may change the gradient by up to a quarter, or by 0.04 × 10²¹ V/m² where it is small.", "Where the asymmetry is near 1, Vzz's sign and axis say little."]}, "run_times": {"this_property": ["r²SCAN single point with electric field gradients (16 atoms, 800 k-points): 22 s on 16 vCPUs (Intel Xeon).", "r²SCAN single point with electric field gradients (16 atoms, 392 k-points): 76 s on 4 vCPUs (Intel Xeon).", "r²SCAN single point (16 atoms, 392 k-points): 82 s on 4 vCPUs (Intel Xeon).", "Together these used 16 vCPU-minutes."]}}